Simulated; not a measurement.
{"formula": "Ag2In2Te3Se", "space_group": "C2", "property": "electric field gradients and quadrupole couplings", "method": {"name": "r²SCAN+rVV10", "program": "dft", "known_error": "In our tests on 74 crystals, 83 quadrupole couplings of various elements lay typically 10% from the measured ones, and within 25% four times in five, though small ones can be far off."}, "notes": ["The gradients are for atoms at rest. Vzz is the tensor's principal value of largest size. A coupling is the size of eQVzz/h, for the isotope's tabulated quadrupole moment Q (Stone, IAEA, INDC(NDS)-0833, 2021). A site's number counts its element's sites in the structure's order.", "Spin–orbit coupling is left out, which can move the gradients at and beside In and Te. In our tests it moved some heavy elements' by next to nothing, and Bi's in Bi₂Se₃ by over half.", "The remaining notes are on the crystal's structure and ground state.", "The ground state's two gaps alone don't show whether spin–orbit coupling has inverted the bands.", "r²SCAN+rVV10 puts Cu's and Ag's filled d levels too high, so such a compound's gap is typically 0.6 to 1.1 eV too narrow, and can close.", "With spin–orbit coupling a gap in r²SCAN+rVV10 is usually too narrow, unless the bands are inverted, so it needn't be nearer the real one than the gap without."], "caution": "Some of these results are doubtful; see the notes after them.", "structure": {"cell": {"a": 13.976, "b": 6.409, "c": 6.364, "beta": 116.45}, "sites": [["Ag", "4c", 0.1182, 0, 0.8542], ["In", "4c", 0.1224, 0.4797, 0.381], ["Te", "2a", 0, 0.739, 0], ["Te", "4c", 0.2503, 0.7358, 0.7579], ["Se", "2b", 0, 0.2464, 0.5]], "relaxed_in": "r²SCAN+rVV10", "starting_structure": "a calculated one from the Open Quantum Materials Database"}, "values": {"sites": {"Ag": {"Vzz_1e21_V_per_m2": 1.72, "asymmetry": 0.91}, "In": {"Vzz_1e21_V_per_m2": 0.71, "asymmetry": 0.81, "Vzz_axis": "at 38° to its shortest bond (to Se)", "isotope": "115In", "quadrupole_coupling_size_MHz": 13.2, "highest_NQR_line_MHz": 2.08}, "Te1": {"Vzz_1e21_V_per_m2": -27.2, "asymmetry": 0.57}, "Te2": {"Vzz_1e21_V_per_m2": -25.2, "asymmetry": 0.75}, "Se": {"Vzz_1e21_V_per_m2": -15.5, "asymmetry": 0.74}}}, "ground_state": {"method": "r²SCAN+rVV10", "program": "dft", "energy_above_hull_meV_per_atom": 6, "magnetic_order": "none"}, "notes_on_the_results": {"notes": ["By Löwdin's projections, In's p orbital along the axis of Vzz holds 0.55 electrons, and the two across it 0.57 each on average. These counts move charge from anions to cations, so they compare only between sites with like neighbours, and to about 0.03 electron. So small an imbalance says little about the gradient.", "Where the asymmetry is near 1, Vzz's sign and axis say little."]}, "run_times": {"this_property": ["r²SCAN+rVV10 single point with electric field gradients (8 atoms, 147 k-points): 39 s on 4 vCPUs (Intel Xeon).", "r²SCAN+rVV10 single point (8 atoms, 147 k-points): 30 s on 4 vCPUs (AMD EPYC).", "Together these used 4.6 vCPU-minutes."]}}